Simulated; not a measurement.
{"film": "Co", "face": "Co(0001)", "precursor": "Co(acac)2", "co_reactants": ["Si2H6"], "abbreviations": {"Hacac": "acetylacetone (enol), C5H8O2", "acac": "acetylacetonate, C5H7O2"}, "about": "A calculated cycle of thermal atomic layer deposition (ALD), in growth on one face of the film itself, so it says nothing of nucleation on another material. Its values are calculated, and use a measurement only where they say so. The precursor and the process may never have been tried, and volatility wasn't calculated. * marks an adsorbed species, (g) a gas and (s) a solid. Formulas show which atoms are joined, and no multiple bonds.", "caveat": "In rev-vdW-DF2's tests of this slab with Cl, CO and an adatom, a finer k-mesh than the energies' moved an energy of adsorption by up to 0.02 eV (1.2%), a wider cell (where the site was the same) by 0.01 eV (0.7%), and more held layers by 0.02 eV (0.9%), where the percentages are of those energies' mean size. r²SCAN+rVV10 makes the clean slab a stronger magnet than rev-vdW-DF2 does (1.80 μB an atom against 1.67), and can stand apart on it: counted from CH₄ and H₂, it puts a C atom 0.67 eV higher, against at most 0.13 on the pure metals without spin.", "series": ["Thermal ALD on Co(0001) with Si2H6, in which the metal's precursor changes", "Thermal ALD on Co(0001) from Co(acac)2, in which the co-reactant changes", "Thermal ALD from Co(acac)2 and Si2H6, in which the film or its face changes"], "conditions": "Co(acac)2 at 10 Pa for 2 s, then Si2H6 at 100 Pa for 10 s, each followed by 5 s in vacuum.", "method": {"slab": "The slab was cut from the crystal at rev-vdW-DF2's lattice (a = 2.478, c = 4.003 Å), and is 6.0 Å thick, with its lowest 50% of atoms held. It's a magnet in rev-vdW-DF2, with up to 1.7 μB on an atom, and the learned potentials that proposed its structures take no spin.", "dft": "Plane-wave PAW DFT in our DFT code. Each adsorbed fragment and each step was calculated alone on a slab about 11 to 14 Å wide. Learned potentials proposed poses and paths, and rev-vdW-DF2 gave the structures and the adsorbates' harmonic vibrations. r²SCAN+rVV10, optB88-vdW and RPBE are single points on those. optB88-vdW is close kin to rev-vdW-DF2, so their agreement shows little. RPBE has no dispersion, and can leave a molecule unbound on those structures, which acts as a false barrier to its landing, so its kinetics means little for bulky precursors.", "network": "The steps were listed by rule: the loss of each ligand, the scissions of small fragments, chosen transfers of H and of ligands, and the ways to volatile products. A step outside that list may be faster. A metal complex or silane that any of our cycles doses is taken only in the pose in which it lands, even where a step makes it on the face. Some have a form that is lower by 0.2 to about 2 eV, so such a step can be far too slow. A larger ligand breaks down only by the one or two routes that a rough search with the learned potential PET-MAD found easiest, and takes H in one order. That choice matters: for one Ru precursor, adding other cycles' carbon fragments cut the growth 7 to 600 times, and the precursor's own deposition thousands of times.", "rates": "Harmonic transition-state theory, on the adsorbates' own modes less a saddle's lowest, with those under 50 cm⁻¹ raised to that, and ideal gases with their full entropy. There's no tunnelling, and equivalent paths count once. Diffusion and a molecule's landing in its adsorbed state are assumed to have no barrier. An atom joins or leaves a solid, with no barrier, as a bare adatom. On a flat face a lone one usually lies well above the solid, so the last ligand may leave more easily at a real step or island. A metal atom can also do so with one of the face's O, as at a kink, and in a further run with one halogen. Either can give etching, which may or may not be real. Where DFT's layers of a compound film's own elements, or of Al or Zn, gather into islands, atoms also pass straight between those and the solids, which can speed etching as well as growth, though a step's values are a lone adatom's. Other atoms first have to leave theirs.", "simulation": "Our own mean-field rate equations, with 15 sites a nm² and nothing fitted to measurements, ran from the clean face for up to 100 cycles. Residues can go on building up for thousands, so even a growth that isn't marked as still changing may later fall, or stop. By-products never return, one with a metal, Si or B but no C or H leaves no faster than its vapour pressure in that functional allows (where it isn't also a reactant, and the calculated solids and 100 Pa of O2 can make it up; RPBE's is often many powers of ten above the others', and can give false etching), and the face keeps its structure. In a cycle, residues stay on top and block the face, and a solid that their chemical potentials favour is only noted. The precursor was also run by itself, on the steps that all its cycles on this face share, and once more with its metal's carbides, nitrides, oxides and phosphides free to grow and one atomic layer of the film within reach. Any carbon of its own can also become graphite, with no barrier, in a third such run, and in no other. In those three its own O, and its N except on a nitride, are crowded as its other fragments are. No other solid has a surface of its own, so the model can miss the growth of an oxide that ends a real window. The cycles ended sooner only where they repeated exactly, or were very slow to integrate. Any others are marked as still changing if their deposit varied by over 5% plus 0.005 atoms a nm² in the last 30, unless they swing. A swing's mean can depend on the time steps. Si or B that nothing takes up stays adsorbed, so its dose limits itself by assumption. Bare foreign adatoms that are under 1e-20 a site name no solid, unless the face also holds islands of them, or bare carbon chains.", "crowding": "A fragment's binding weakens as in DFT's layers of it, or of one with the same two or more atoms other than H, and steeply beyond the densest, which a small cell can make too sharp for a large ligand. Any other, and NH3, is raised by the layer's spreading pressure times its van der Waals footprint, and if it's volatile by at most its binding. Any attraction in DFT's layers is left out, unless single atoms gather into islands. A gas with a calculated vapour pressure counts as volatile above 1e-4 Pa, a sharp switch that can itself start or stop the growth. Only this cycle's own layers lend their curves, so another cycle on this face may crowd the same fragment differently. A molecule that may lie on top of the layer takes almost no room, so one that evaporates slowly can pile up past a layer. A metal complex's saddle is raised as its reactants are, and any other by the mean of its two sides. There are no hydrogen bonds between unlike species, so NH3 and H2O are hindered too much. In 5678 of our rev-vdW-DF2 calculations of a fragment or a saddle in a layer of another, made after this rule was chosen, the mean rise was 0.52 eV, and 0.80 eV by this rule, whose mean error was 0.50 eV (77% of the rises' mean size). 40% of those layers were of O, CO, Cl or F, and 75% on pure metals. A full layer can jam, since a step's products need their whole size in it, which can give a false lack of growth. Growth can be very sensitive to those sizes: making one residue 7% smaller cut one cycle's a hundredfold, and giving fragments that differ only in H their own sizes, in place of one, moved some onsets by over 200 K, in several functionals alike. The model also assumes that H crowds only H, that bare metal atoms crowd only each other, that a co-reactant's own O, N, halogen, Si, B, Al or Zn species crowd only each other (but for O beside a halide or oxide precursor), and that all the rest crowd each other. In DFT's layers those groups do crowd each other. The assumption stands in for a real layer's defects and for reactions on top of it, so the groups' amounts can add up to more than a real face holds. One further run has a single group. Where a layer was calculated in two cells, and its lone fragment binds more strongly in the wider one than in the narrower, that gain is left out, as is any smaller repulsion."}, "checks_against_measurements": ["This model missed our pass mark against published processes (70% of each outcome right, and temperatures within 50 K, better than guessing their median and 75% in order). So did an earlier version, whose cases guided its changes. It ran at its own doses, on flat faces, and is fitted to no case, but wasn't built blind to any. Growth counted, self-limited or not, at any temperature that the paper tried, unless one foreign solid stayed favoured. The figures are rev-vdW-DF2's. Its new cases are too few for a pass. Of 6 processes that grew the metal, it grew it in 3, but all of those are just old cases with one more dose. In 6 that grew an oxide or a nitride, it grew no metal, but nothing else either. For 7 precursors, its temperatures of decomposition were a mean 219 K from the published ones (42% of the absolute temperature; +162 K with its sign), or 120 K (23%; +40 K) if their carbon can become graphite, against 85 K for guessing their median. Many of the published ones are only upper bounds, and one is disputed. On the old cases, which are no test of the changes, it grew the metal in 19 of the 24 that did (RPBE in 4, and rev-vdW-DF2 in 2 if every adsorbate crowds every other), and wrongly in 3 of the 11 that didn't. It was off by 78 K (16%; +58 K) in 18 lowest reported temperatures of growth, against 47 K for guessing, and by 267 K (50%; +255 K) in 8 of decomposition, or 126 K (24%; +37 K) with graphite, against 86 K. Temperatures outside 50 to 650 °C count as those ends, and without graphite 9 of the 15 precursors didn't decompose below 650 °C. Most of the processes that grew the metal burn the ligands of Ru, Rh or Ir, and none confirms the model's growth from a chloride, or of a silicide or an aluminide.", "The model also missed our pass mark on published processes for Co, Cu, Ni, Pt, W and four nitrides, with no silicide or aluminide among them. They were listed beforehand, but the model was then changed after runs on closely related cycles, and a few weren't calculated. In rev-vdW-DF2 it grew the metal in 13 of 15 that did (7 if every adsorbate crowds every other, and 4 in RPBE), though two of those were only a Cu precursor's own decomposition. The count stayed at 13 until more of nitrogen's steps were added, which made it 14, but that came after these results had been seen, so the gain is no test. It grew the metal in just 2 of 12 more that had been set aside as poorer tests. It grew a conducting nitride in 2 of 10 that did, and only from 450 °C. Of 28 that gave an oxide, another nitride or nothing, it wrongly grew the conductor in 11 (4 with that crowding), and nothing in 14. With O₂ or O₃ as the only co-reactant, all 12 processes of Co, Cu, Ni and W really gave oxides, but it gave the metal in 7. It was off by a mean 122 K (23% of the absolute temperature; +89 K with its sign) in 11 lowest reported temperatures of growth, most of all on the nitrides, against 79 K for guessing their median. In 11 temperatures of decomposition, many only bounds and none on Cu or Ni, it was off by 264 K (51%; +264 K), or 135 K (26%; +84 K) with graphite, against 66 K. Those figures count as 650 °C the 2 that didn't grow below that, and the 7 that didn't decompose (1 with graphite).", "Against the tabulated enthalpies of 26 whole reactions of 12 precursors (halides, carbonyls and RuO₄), for each molecule of precursor, the mean absolute error was 1.57 eV (47% of the mean size) in rev-vdW-DF2, 1.59 (47%) in r²SCAN+rVV10, 1.94 (57%) in optB88-vdW and 1.76 (52%) in RPBE. Every one was too far uphill in every method, so the methods' spread doesn't show this error. VASP repeated three of them in all but RPBE, and was a further 0.05 to 0.36 eV uphill (2% to 13% of the error). In rev-vdW-DF2, 93 differences between them of over 0.3 eV (5.1 on average) were 15% off, and 95% had the right sign. So rev-vdW-DF2 missed our pass mark (0.5 eV and 15%). For 3 that burn two precursors' ligands, the mean absolute error was 5.53 eV (8.9% of the mean size) in rev-vdW-DF2, 4.46 (7.1%) in r²SCAN+rVV10, 5.67 (9.1%) in optB88-vdW and 4.88 (7.8%) in RPBE. So rev-vdW-DF2 missed our pass mark (the same).", "Against 15 barriers of small molecules on Ru, Rh, Ir and NiAl, derived from measurements (three are those of functionals that match molecular beams, one of them RPBE), the mean absolute error was 0.41 eV (46% of the mean size) in rev-vdW-DF2, 0.50 (55%) in r²SCAN+rVV10, 0.35 (39%) in optB88-vdW and 0.16 (18%) in RPBE. On average rev-vdW-DF2 put the 7 from the gas 0.56 eV (77%) too low, the 5 splittings on the surface 0.29 eV (31%) too low and the 3 recombinations 0.28 eV (22%) too high. In rev-vdW-DF2, 29 differences between them of over 0.2 eV (0.87 on average) were 58% off, and 86% had the right sign. So rev-vdW-DF2 missed our pass mark (0.2 eV and 25%, with differences under 50% off and 85% right in sign). RPBE met it. Trends between faces are barely tested. No measured case had a halogen, a precursor or a large ligand, or was on Mo or a silicide.", "Against 9 binding energies of H, O and small molecules on Ru, Rh and Ir, derived from measurements, the mean absolute error was 0.33 eV (29% of the mean size) in rev-vdW-DF2, 0.49 (43%) in r²SCAN+rVV10, 0.33 (29%) in optB88-vdW and 0.29 (25%) in RPBE. In rev-vdW-DF2, all of them were too strong. RPBE's error is mostly that of NH₃ and two alkanes, which it binds too weakly or not at all. In rev-vdW-DF2, 7 differences between them of over 0.2 eV (0.61 on average) were 25% off, and 100% had the right sign. So rev-vdW-DF2 missed our pass mark (0.2 eV and 25%, with differences under 50% off and 85% right in sign). Trends between faces are barely tested. No measured case had a halogen, a precursor or a large ligand, or was on Mo or a compound."], "this_network": {"fragments": 69, "steps": {"with a saddle": 82, "with no saddle on their lowest proposed path": 4, "with an estimated top": 6, "dropped, since a fragment of theirs falls apart by itself": 5}, "layers": 14}, "how_steps_are_given": "Each functional's list is the reaction energy and the barrier (electronic, in eV), and log10 of the rate constant per second at 200, 300 and 400 °C. All are for the bare face, and count from reactants that lie apart, so crowding changes them. A rate is the constant times each reactant's coverage, and a landing's is for one site at its dose's pressure. The bonds and the prefactor are rev-vdW-DF2's, and the prefactor goes with the electronic barrier at 300 °C. The lists of fastest steps rank only scissions, chosen transfers and desorption, and not additions or most other reverse steps, which may be faster.", "cycle": {"simulation": "rev-vdW-DF2's at 400 °C", "outcome": "no growth of Co, with solid C favoured", "route": "A closed route for one unit of film, which doesn't run at any useful rate. It's pieced together from the commonest steps in any of that simulation's cycles, with a preference for taking up a co-reactant and for ordinary by-products.", "net": {"reaction": "Co(acac)2(g) + Si2H6(g) → Co(s) + 2 SiH3OC(CH3)(CHC(CH3)(O))(g)", "electronic energy, and free energy at 200, 300 and 400 °C with each gas at 1 bar, in eV": {"rev-vdW-DF2": [-1.2, -1.24, -1.26, -1.28], "r²SCAN+rVV10": [-0.83, -0.88, -0.9, -0.92], "optB88-vdW": [-1.09, -1.14, -1.16, -1.17], "RPBE": [-0.76, -0.81, -0.83, -0.84]}, "agreement": "The functionals agree on the sign at 300 °C, where they differ by up to 0.43 eV, or 41% of its mean size.", "by_other_methods": {"about": "Enthalpy at 298 K, partly from measurement. The gases and the solid's free atoms are in each method, in Gaussians, with rev-vdW-DF2's vibrations. The atoms condense by their elements' measured enthalpies of sublimation (CRC Handbook, 2000), and a compound forms from its elements in rev-vdW-DF2. It has no spin–orbit coupling, whose lowering of a heavy atom would put deposition further downhill. No rate or simulation uses it. Against the tabulated enthalpies of 12 reductions of gaseous halides and oxides by H₂, the mean absolute error was 0.46 eV (20% of the mean size) in ωB97M-V, 0.55 (23%) in ωB97M(2) and 0.35 (15%) in CCSD(T). So ωB97M-V missed our pass mark (0.5 eV and 15%). On the 26 reactions by which the slabs' methods were checked, the mean absolute error was 0.72 eV (21% of the mean size) in ωB97M-V, 0.85 (25%) in ωB97M(2) and 0.32 (9.4%) in CCSD(T). On the 3 that burn ligands, the mean absolute error was 1.68 eV (2.7% of the mean size) in ωB97M-V, 1.68 (2.7%) in ωB97M(2) and 0.32 (2.1%) in CCSD(T) (on the 1 that gave a value). No scored case had Rh or Ir. The double hybrid ωB97M(2) can break down on Ni and Co complexes: it gives 4.0 eV for Ni(CO)4 → Ni + 4 CO, over twice CCSD(T)'s 1.9. No scored case had Co.", "enthalpy_at_25_°C_eV": {"ωB97M-V": -1.06, "ωB97M(2)": -0.79}}}, "doses": [{"dose": "Co(acac)2", "sum": "Co(acac)2(g) + 6 CHCC* + 2 Si* → Co(s) + 2 SiH3OC(CH3)(CHC(CH3)(O))(g) + 18 C*", "steps": [{"step": "Co(acac)2(g) → Co(acac)2*", "rev-vdW-DF2": [-2.58, 0.0, 3.7, 3.7, 3.6], "r²SCAN+rVV10": [-2.63, 0.0, 3.7, 3.7, 3.6], "optB88-vdW": [-2.51, 0.0, 3.7, 3.7, 3.6], "RPBE": [1.26, 1.26, -17.5, -15.1, -13.5]}, {"step": "Co(acac)2* → Co(CH3C(O)CHC(CH2)O)(acac)* + H*", "rev-vdW-DF2": [-0.37, 0.32, 10.5, 10.9, 11.2], "r²SCAN+rVV10": [-0.37, 0.38, 9.9, 10.4, 10.7], "optB88-vdW": [-0.29, 0.43, 9.4, 10.0, 10.4], "RPBE": [-0.11, 0.6, 7.6, 8.5, 9.1], "bonds_at_the_saddle": "C–H 1.46 Å", "log10_prefactor": 13.7}, {"step": "Co(CH3C(O)CHC(CH2)O)(acac)* → Co(acac)* + CH3C(O)CHC(CH2)O*", "note": "Its lowest proposed path only rose, with no saddle, so the barrier is a lower bound for that path.", "rev-vdW-DF2": [0.42, 0.75, 6.0, 7.2, 8.1], "r²SCAN+rVV10": [0.27, 0.29, 10.9, 11.3, 11.6], "optB88-vdW": [0.57, 0.84, 5.0, 6.5, 7.5], "RPBE": [0.26, 0.73, 6.1, 7.4, 8.2], "log10_prefactor": 13.8}, {"step": "Co(acac)* → Co* + acac*", "rev-vdW-DF2": [0.09, 0.54, 6.2, 7.2, 8.0], "r²SCAN+rVV10": [-0.03, 0.57, 5.8, 6.9, 7.7], "optB88-vdW": [0.08, 0.52, 6.4, 7.4, 8.1], "RPBE": [0.09, 0.63, 5.3, 6.5, 7.3], "bonds_at_the_saddle": "Co–O 2.71 Å", "log10_prefactor": 12.0}, {"step": "CHCC* → C2* + CH*", "times": "6", "rev-vdW-DF2": [0.15, 1.06, 1.6, 3.6, 4.9], "r²SCAN+rVV10": [0.31, 1.14, 0.8, 2.8, 4.3], "optB88-vdW": [0.1, 1.03, 1.9, 3.8, 5.1], "RPBE": [0.17, 1.09, 1.3, 3.3, 4.7], "bonds_at_the_saddle": "C–C 2.19 Å", "log10_prefactor": 12.9}, {"step": "C2* → 2 C*", "times": "6", "rev-vdW-DF2": [0.29, 1.45, -2.0, 0.7, 2.5], "r²SCAN+rVV10": [1.29, 2.15, -9.4, -5.5, -2.7], "optB88-vdW": [0.31, 1.49, -2.4, 0.3, 2.2], "RPBE": [0.58, 1.64, -4.0, -1.0, 1.1], "bonds_at_the_saddle": "C–C 1.90 Å", "log10_prefactor": 13.4}, {"step": "CH* → C* + H*", "times": "6", "rev-vdW-DF2": [0.28, 1.03, 3.3, 5.1, 6.3], "r²SCAN+rVV10": [0.4, 1.22, 1.3, 3.4, 4.9], "optB88-vdW": [0.33, 1.09, 2.7, 4.5, 5.9], "RPBE": [0.44, 1.2, 1.6, 3.6, 5.1], "bonds_at_the_saddle": "C–H 1.66 Å", "log10_prefactor": 14.2}, {"step": "CH3C(O)CHC(CH2)O* + H* → acac*", "rev-vdW-DF2": [0.12, 0.96, 3.3, 5.2, 6.5], "r²SCAN+rVV10": [0.06, 0.99, 3.1, 5.0, 6.3], "optB88-vdW": [0.0, 0.94, 3.6, 5.4, 6.7], "RPBE": [-0.15, 0.87, 4.3, 6.0, 7.2], "bonds_at_the_saddle": "C–H 1.54 Å", "log10_prefactor": 13.7}, {"step": "Si* + H* → SiH*", "times": "2", "rev-vdW-DF2": [0.16, 6.2, 7.5, 8.4], "r²SCAN+rVV10": [0.1, 0.6, 7.0, 8.1, 8.9], "optB88-vdW": [0.11, 0.63, 6.7, 7.9, 8.7], "RPBE": [-0.01, 0.54, 7.7, 8.7, 9.4], "bonds_at_the_saddle": "Si–H 1.54 Å", "log10_prefactor": 13.4}, {"step": "SiH* + 2 H* → SiH3*, with no saddle by assumption", "times": "2", "note": "Many starts of SiH3* fell apart as they relaxed on the learned potential PET-MAD, so the simulation lets it split and rejoin with no saddle, beside any path that has one. DFT didn't test that.", "reaction_energy_eV": {"rev-vdW-DF2": 0.42, "r²SCAN+rVV10": 0.36, "optB88-vdW": 0.41, "RPBE": 0.39}}, {"step": "acac* + SiH3* → SiH3OC(CH3)(CHC(CH3)(O))*", "times": "2", "note": "Its top isn't a converged saddle, but is held where a learned potential's was. In DFT further bonds parted beyond its top.", "rev-vdW-DF2": [1.91, 2.01, -7.9, -3.9, -1.1], "r²SCAN+rVV10": [1.95, 2.17, -9.7, -5.3, -2.3], "optB88-vdW": [1.52, 1.64, -4.0, -0.6, 1.7], "RPBE": [0.91, 0.91, 4.8, 6.8, 8.2], "log10_prefactor": 13.8}, {"step": "SiH3OC(CH3)(CHC(CH3)(O))* → SiH3OC(CH3)(CHC(CH3)(O))(g)", "times": "2", "rev-vdW-DF2": [0.89, 0.89, 7.9, 9.5, 10.6], "r²SCAN+rVV10": [1.18, 1.18, 4.9, 7.0, 8.4], "optB88-vdW": [1.04, 1.04, 6.4, 8.2, 9.5], "RPBE": [-0.5, 0.0, 13.0, 13.1, 13.1], "log10_prefactor": 17.3}, {"step": "Co* → Co(s)", "reaction_energy_eV": {"rev-vdW-DF2": -1.03, "r²SCAN+rVV10": -0.95, "optB88-vdW": -0.98, "RPBE": -0.94}}]}, {"dose": "Si2H6", "sum": "Si2H6(g) + 18 C* → 6 CHCC* + 2 Si*", "steps": [{"step": "Si2H6(g) → 2 SiH2* + 2 H*", "note": "No minimum was found for Si2H6*, whose pieces stand for it.", "rev-vdW-DF2": [-3.87, 0.0, 5.0, 5.0, 4.9], "r²SCAN+rVV10": [-3.79, 0.0, 5.0, 5.0, 4.9], "optB88-vdW": [-3.47, 0.0, 5.0, 5.0, 4.9], "RPBE": [-2.35, 0.0, 5.0, 5.0, 4.9]}, {"step": "SiH2* → SiH* + H*", "times": "2", "note": "Its lowest proposed path had no saddle. Any further barrier is the height of a pose on that path over the lowest one.", "rev-vdW-DF2": [-0.21, 0.48, 8.5, 9.5, 10.2], "r²SCAN+rVV10": [-0.18, 0.41, 9.2, 10.1, 10.7], "optB88-vdW": [-0.21, 0.4, 9.3, 10.2, 10.8], "RPBE": [-0.21, 0.33, 10.1, 10.8, 11.3], "log10_prefactor": 13.7}, {"step": "SiH* → Si* + H*", "times": "2", "rev-vdW-DF2": [-0.16, 7.9, 8.8, 9.5], "r²SCAN+rVV10": [-0.1, 0.5, 8.0, 8.9, 9.6], "optB88-vdW": [-0.11, 7.9, 8.8, 9.5], "RPBE": [0.01, 0.55, 7.5, 8.5, 9.2], "bonds_at_the_saddle": "Si–H 1.54 Å", "log10_prefactor": 13.3}, {"step": "C* + H* → CH*", "times": "6", "rev-vdW-DF2": [-0.28, 0.75, 5.6, 7.0, 8.0], "r²SCAN+rVV10": [-0.4, 0.82, 4.9, 6.4, 7.5], "optB88-vdW": [-0.33, 0.76, 5.5, 7.0, 8.0], "RPBE": [-0.44, 0.75, 5.6, 7.0, 8.0], "bonds_at_the_saddle": "C–H 1.66 Å", "log10_prefactor": 13.7}, {"step": "2 C* → C2*", "times": "6", "rev-vdW-DF2": [-0.29, 1.16, 1.1, 3.2, 4.8], "r²SCAN+rVV10": [-1.29, 0.87, 4.3, 5.9, 7.0], "optB88-vdW": [-0.31, 1.18, 0.9, 3.1, 4.6], "RPBE": [-0.58, 1.06, 2.2, 4.2, 5.5], "bonds_at_the_saddle": "C–C 1.90 Å", "log10_prefactor": 13.5}, {"step": "C2* + CH* → CHCC*", "times": "6", "rev-vdW-DF2": [-0.15, 0.91, 3.1, 4.8, 6.0], "r²SCAN+rVV10": [-0.31, 0.83, 3.9, 5.5, 6.6], "optB88-vdW": [-0.1, 0.93, 2.9, 4.6, 5.9], "RPBE": [-0.17, 0.92, 3.0, 4.7, 5.9], "bonds_at_the_saddle": "C–C 2.19 Å", "log10_prefactor": 12.8}]}]}, "competing_reactions": {"fastest_steps_of_each_reactant_and_ligand": {"Co(acac)2*": [{"step": "Co(acac)2* → Co(CH3C(O)CHC(CH2)O)(acac)* + H*", "values": "as above"}, {"step": "Co(acac)2* → Co(acac)* + acac*", "note": "Its top isn't a converged saddle, but is held where a learned potential's was.", "rev-vdW-DF2": [0.16, 0.1, 2.2, 3.7], "r²SCAN+rVV10": [-0.04, 0.97, 2.6, 4.3, 5.5], "optB88-vdW": [0.28, 1.38, -1.8, 0.7, 2.4], "RPBE": [0.0, 1.44, -2.4, 0.2, 2.0], "log10_prefactor": 12.8}, {"step": "Co(acac)2* + H* → Co(acac)* + Hacac*", "note": "Its top isn't a converged saddle, but is held where a learned potential's was.", "rev-vdW-DF2": [0.85, -3.3, -0.1, 2.2], "r²SCAN+rVV10": [0.94, 1.54, -2.3, 0.8, 2.9], "optB88-vdW": [0.96, 1.66, -3.6, -0.4, 1.9], "RPBE": [0.6, 1.37, -0.5, 2.2, 4.1], "log10_prefactor": 14.3}, {"step": "Co(acac)2* → Co(acac)2(g)", "rev-vdW-DF2": [2.58, 2.58, -6.7, -1.8, 1.6], "r²SCAN+rVV10": [2.63, 2.63, -7.2, -2.3, 1.2], "optB88-vdW": [2.51, 2.51, -6.0, -1.3, 2.0], "RPBE": [-1.26, 0.0, 13.0, 13.1, 13.1], "log10_prefactor": 20.8}], "acac*": [{"step": "acac* → CH3C(O)CHC(CH2)O* + H*", "rev-vdW-DF2": [-0.12, 0.85, 5.8, 7.1, 8.1], "r²SCAN+rVV10": [-0.06, 0.93, 4.9, 6.4, 7.5], "optB88-vdW": [0.0, 0.94, 4.8, 6.3, 7.4], "RPBE": [0.15, 1.02, 3.9, 5.6, 6.8], "bonds_at_the_saddle": "C–H 1.54 Å", "log10_prefactor": 14.6}]}, "the_precursor_alone": {"about": "One dose and purge of the precursor on the clean face at 400 °C, in rev-vdW-DF2's simulation.", "gases_given_off_less_taken_up_per_nm2": {"H2(g)": 16, "CO(g)": 9.0, "Co(acac)2(g)": -2.3, "CO2(g)": 0.14}, "left_on_each_nm2": {"C*": 14}, "one_of_its_routes": "Co(acac)2(g) → Co(s) + 4 CO(g) + 7 H2(g) + 6 C*", "steps": [{"step": "Co(acac)2(g) → Co(acac)2*", "values": "as above"}, {"step": "Co(acac)2* → Co(CH3C(O)CHC(CH2)O)(acac)* + H*", "values": "as above"}, {"step": "Co(CH3C(O)CHC(CH2)O)(acac)* → Co(acac)* + CH3C(O)CHC(CH2)O*", "values": "as above"}, {"step": "Co(acac)* → Co(CH3C(O)CHC(CH2)O)* + H*", "rev-vdW-DF2": [-0.4, 0.44, 9.1, 9.8, 10.3], "r²SCAN+rVV10": [-0.47, 0.38, 9.8, 10.4, 10.8], "optB88-vdW": [-0.26, 0.45, 9.0, 9.7, 10.2], "RPBE": [-0.11, 0.32, 10.4, 10.9, 11.2], "bonds_at_the_saddle": "C–H 1.44 Å", "log10_prefactor": 13.7}, {"step": "Co(CH3C(O)CHC(CH2)O)* → Co* + CH3C(O)CHC(CH2)O*", "rev-vdW-DF2": [0.38, 0.68, 4.9, 6.2, 7.1], "r²SCAN+rVV10": [0.38, 0.38, 8.3, 9.0, 9.5], "optB88-vdW": [0.34, 0.62, 5.5, 6.7, 7.5], "RPBE": [0.35, 0.68, 4.8, 6.1, 7.0], "bonds_at_the_saddle": "Co–O 2.65 Å", "log10_prefactor": 12.1}, {"step": "CH3C(O)CHC(CH2)O* → CH2C(O)CHC(CH2)O* + H*", "times": "2", "rev-vdW-DF2": [-0.13, 0.78, 6.0, 7.2, 8.1], "r²SCAN+rVV10": [-0.29, 0.96, 4.1, 5.7, 6.8], "optB88-vdW": [-0.01, 0.84, 5.4, 6.7, 7.7], "RPBE": [0.14, 0.9, 4.7, 6.2, 7.2], "bonds_at_the_saddle": "C–H 1.51 Å", "log10_prefactor": 14.1}, {"step": "CH2C(O)CHC(CH2)O* → CH2C(O)CHC(CH)O* + H*", "times": "2", "rev-vdW-DF2": [0.21, 0.79, 6.2, 7.5, 8.4], "r²SCAN+rVV10": [0.13, 0.98, 4.2, 5.8, 7.0], "optB88-vdW": [0.27, 0.86, 5.5, 6.9, 7.8], "RPBE": [0.32, 0.91, 4.9, 6.4, 7.5], "bonds_at_the_saddle": "C–H 1.76 Å", "log10_prefactor": 14.5}, {"step": "CH2C(O)CHC(CH)O* → CH2C(O)CHC(C)O* + H*", "times": "2", "rev-vdW-DF2": [0.07, 0.61, 7.7, 8.7, 9.4], "r²SCAN+rVV10": [0.25, 0.79, 5.8, 7.1, 8.0], "optB88-vdW": [0.12, 0.66, 7.1, 8.2, 9.0], "RPBE": [0.15, 0.7, 6.7, 7.8, 8.7], "bonds_at_the_saddle": "C–H 1.65 Å", "log10_prefactor": 14.0}, {"step": "CH2C(O)CHC(C)O* → CC(O)CHCO* + CH2*", "times": "2", "rev-vdW-DF2": [0.73, 0.98, 3.9, 5.6, 6.8], "r²SCAN+rVV10": [1.36, 1.36, -0.2, 2.2, 3.9], "optB88-vdW": [0.77, 1.02, 3.5, 5.2, 6.5], "RPBE": [0.57, 1.0, 3.7, 5.4, 6.6], "bonds_at_the_saddle": "C–C 2.04 Å", "log10_prefactor": 14.2}, {"step": "CC(O)CHCO* → OCCHCO* + C*", "times": "2", "rev-vdW-DF2": [-0.1, 0.62, 6.8, 7.9, 8.6], "r²SCAN+rVV10": [0.21, 0.81, 4.8, 6.2, 7.2], "optB88-vdW": [-0.12, 0.62, 6.8, 7.9, 8.6], "RPBE": [0.04, 0.74, 5.5, 6.8, 7.7], "bonds_at_the_saddle": "C–C 1.92 Å", "log10_prefactor": 13.3}, {"step": "OCCHCO* → CHCO* + CO*", "times": "2", "rev-vdW-DF2": [-0.78, 0.45, 9.2, 10.0, 10.6], "r²SCAN+rVV10": [-0.72, 8.6, 9.5, 10.1], "optB88-vdW": [-0.73, 0.47, 8.9, 9.8, 10.4], "RPBE": [-0.91, 0.27, 11.1, 11.5, 11.9], "bonds_at_the_saddle": "C–C 1.73 Å", "log10_prefactor": 13.9}, {"step": "CHCO* → CO* + CH*", "times": "2", "rev-vdW-DF2": [-0.47, 0.44, 8.9, 9.7, 10.2], "r²SCAN+rVV10": [-0.01, 0.66, 6.5, 7.7, 8.5], "optB88-vdW": [-0.53, 0.42, 9.1, 9.8, 10.3], "RPBE": [0.37, 9.6, 10.3, 10.7], "bonds_at_the_saddle": "C–C 1.76 Å", "log10_prefactor": 13.5}, {"step": "CO* → CO(g)", "times": "4", "rev-vdW-DF2": [1.79, 1.79, -2.8, 0.4, 2.6], "r²SCAN+rVV10": [1.69, 1.69, -1.8, 1.2, 3.3], "optB88-vdW": [1.71, 1.71, -2.0, 1.0, 3.2], "RPBE": [1.22, 1.22, 3.2, 5.3, 6.8], "log10_prefactor": 16.1}, {"step": "CH2* → CH* + H*", "times": "2", "rev-vdW-DF2": [-0.38, 0.19, 11.6, 11.9, 12.1], "r²SCAN+rVV10": [-0.24, 0.37, 9.7, 10.3, 10.7], "optB88-vdW": [-0.37, 0.22, 11.3, 11.6, 11.8], "RPBE": [-0.31, 0.25, 11.0, 11.4, 11.6], "bonds_at_the_saddle": "C–H 1.58 Å", "log10_prefactor": 13.5}, {"step": "CH* → C* + H*", "times": "4", "values": "as above"}, {"step": "2 H* → H2*, with no saddle by assumption", "times": "7", "note": "Many starts of H2* fell apart as they relaxed on the learned potential PET-MAD, so the simulation lets it split and rejoin with no saddle, beside any path that has one. DFT didn't test that.", "reaction_energy_eV": {"rev-vdW-DF2": 0.81, "r²SCAN+rVV10": 0.94, "optB88-vdW": 0.78, "RPBE": 0.78}}, {"step": "H2* → H2(g)", "times": "7", "rev-vdW-DF2": [0.29, 0.29, 11.6, 12.0, 12.3], "r²SCAN+rVV10": [0.34, 0.34, 11.0, 11.6, 11.9], "optB88-vdW": [0.22, 0.22, 12.4, 12.7, 12.9], "RPBE": [0.02, 0.02, 13.0, 13.1, 13.1], "log10_prefactor": 14.6}, {"step": "Co* → Co(s)", "values": "as above"}]}, "by_thermodynamics": {"about": "Each reactant's most favourable overall reaction by itself or with the film, whatever its rate, among the calculated solids and this network's gases, by rev-vdW-DF2's free energy at 300 °C.", "Co(acac)2": {"reaction": "Co(acac)2(g) → Co(s) + 9/2 C(s) + 2 CO2(g) + 7/2 CH4(g)", "electronic energy, and free energy at 200, 300 and 400 °C with each gas at 1 bar, in eV": {"rev-vdW-DF2": [-2.98, -6.06, -6.64, -7.2], "r²SCAN+rVV10": [-2.51, -5.58, -6.16, -6.72], "optB88-vdW": [-2.88, -5.96, -6.53, -7.1], "RPBE": [-3.25, -6.33, -6.91, -7.47]}, "agreement": "The functionals agree on the sign at 300 °C, where they differ by up to 0.75 eV, or 11% of its mean size."}, "Si2H6": {"reaction": "4 Co(s) + Si2H6(g) → 2 Co2Si(s) + 3 H2(g)", "electronic energy, and free energy at 200, 300 and 400 °C with each gas at 1 bar, in eV": {"rev-vdW-DF2": [-3.2, -4.14, -4.31, -4.49], "r²SCAN+rVV10": [-2.59, -3.53, -3.71, -3.88], "optB88-vdW": [-2.74, -3.68, -3.85, -4.03], "RPBE": [-2.51, -3.45, -3.62, -3.8]}, "agreement": "The functionals agree on the sign at 300 °C, where they differ by up to 0.69 eV, or 18% of its mean size."}}, "decomposition_in_the_gas": {"method": "Single points in Gaussian bases in our DFT code, on PBE0-D3(BJ) structures, for the single steps that a search with the learned potential OrbMol-v2 found likeliest. Saddles have transition-state theory's rates, and bonds that break without one a ceiling, from rejoining at every collision. The rates are for 10 Pa of the vapour in 100 Pa of N2, and are forward ones alone, so less is lost where the products rejoin. Surfaces, chains and routes of several steps aren't counted, and can be far faster. Against 5 measured rates of silanes' and aluminium alkyls' eliminations at high pressure, the rates were off by a mean factor of 18.1 in ωB97M-V, 19.8 in PBE0-D3(BJ) and 86.0 in r²SCAN-D4. As free-energy barriers, in ωB97M-V, 8 differences between them of over 0.2 eV (0.68 on average) were 29% off, and 100% had the right sign. So ωB97M-V missed our pass mark (tenfold, with differences under 50% off and 85% right in sign). No transition metal's rate was checked, nor the slowing at low pressure. These rates aren't in the simulation.", "Co(acac)2": {"fastest_at_400_°C": "Co(acac)2 → Co(acac)(CH3) + CH3C(O)CHCO", "log10 of a ceiling on the calculated channels' forward rate per second at 200, 300 and 400 °C": {"ωB97M-V": [-13.3, -8.4, -4.9], "PBE0-D3(BJ)": [-13.6, -8.6, -5.1], "r²SCAN-D4": [-11.6, -6.2, -3.0], "ωB97M(2)": [-12.9, -8.0, -4.6]}}, "Si2H6": {"fastest_at_400_°C": "Si2H6 → SiH4 + SiH2", "doubts": ["Some of these results are doubtful; see the notes after them."], "log10 of the calculated channels' forward rate per second at 200, 300 and 400 °C": {"ωB97M-V": [-7.6, -3.8, -1.2], "PBE0-D3(BJ)": [-9.8, -5.4, -2.5], "r²SCAN-D4": [-9.9, -5.5, -2.6], "ωB97M(2)": [-8.0, -4.1, -1.5], "CCSD(T)": [-8.0, -4.1, -1.5]}, "notes_on_the_results": {"doubts": ["This molecule is one of the check's. At 327 °C and high pressure, ωB97M-V's rate for single molecules is 25 times too fast."]}}}}, "simulated_growth": {"about": "Simulated every 25 °C. Growth is the metal's atoms a nm² in the last cycle, and counts from 0.15. It's unlimited, as in chemical vapour deposition, if it's over 30 or if a dose of the precursor by itself still deposits over a quarter as much after 200 to 1,900 s of it, on the shared steps, which lack any traps or routes that this cycle's add. That deposit may then still be changing, by tenfold or more. What one reactant deposits otherwise is named at about that share, and etching is a net loss of the metal. Such rates assume an endless supply of gas. Self-limited growth needn't be saturated, since the cycle may clear the residues that stop a reactant by itself. A window is where growth is self-limited, the metal's share of the deposit is within 9 at.% of the film's, the precursor doesn't go on depositing with its residues, and no foreign solid is named. One is named only if it's favoured at the end of every dose (in unlimited growth, of the precursor's), among the elements and the incomplete set of compounds, nearly all binary, that were calculated. The face also has to hold over one atom a nm² of each of its foreign elements, even if only in whole ligands, so a solid may be favoured within a window too. Of several, the one that gains most for each of its atoms is named, though another may be more stable. All four functionals put every checked deposition from a halide, a carbonyl or RuO4 too far uphill, by about half of its enthalpy's mean size, so a lack of growth, or etching, may be false even where they agree.", "doubt": "With no Hubbard U, rev-vdW-DF2 forms CoO from its elements with a static energy of -1.58 eV, 32% less in size than r²SCAN+rVV10's -2.33, so it may miss an oxide. The precursor's carbon has no sink in the model's main runs, so any that stays shuts the face, and limits the growth by assumption. A lack of deposition by the precursor alone, or a window's upper end, is therefore no sign that it's stable. In the other limit, if its carbon can also become graphite with no barrier, which may be too easy, the precursor alone first goes on depositing at 150 °C in rev-vdW-DF2. Only bare C atoms and chains become graphite, so any other fragments can jam the face, and delay that by over 100 K. Each functional takes free Co(acac)2 at its own lowest spin, with 1 unpaired electron in rev-vdW-DF2, but 3 in r²SCAN+rVV10. On the face they all began from rev-vdW-DF2's spin, so one that favours another may bind it too weakly, by up to several tenths of an eV. Near or below the simulated amounts of C*, DFT's layers rebuild the face or react, so their saturation is unsure, and a real face may go on reacting.", "rev-vdW-DF2": {"outcomes": {"50 to 100 °C": "no growth of Co, with solid SiO2 favoured", "125 °C": "no growth of Co, with solid SiC favoured", "150 to 500 °C": "no growth of Co, with solid C favoured", "525 to 650 °C": "no growth of Co, with solid SiC favoured"}, "°C": [100, 150, 200, 250, 300, 350, 400], "Co in a cycle": [0, 0, 0, 0, 0, 0, 0], "Co from the precursor alone, with no sink for its carbon": [0, 0, 0, 0, 0, 0, 0], "Co from the precursor alone, if its residues can form solids, and its carbon graphite, with no barrier": [0, 0.22, 7.0, 100, 940, 5800, 26000], "C left in broken ligands by its first dose": [12, 12, 14, 14, 14, 14, 14], "at_400_°C_where_the_cycles_give_no_growth": {"left_on_each_nm2": {"Si*": 14, "C*": 14}, "most_limiting_step": "The face is still slowly filling with C, of which the doses remove less than they bring."}}, "r²SCAN+rVV10": {"outcomes": {"50 to 75 °C": "no growth of Co, with solid SiO2 favoured", "100 to 125 °C": "no growth of Co, with solid C favoured", "150 to 275 °C": "no growth of Co, with solid SiC favoured", "300 to 500 °C": "no growth of Co, with solid C favoured", "525 to 650 °C": "no growth of Co, with solid SiC favoured"}, "°C": [100, 150, 200, 250, 300, 350, 400], "Co in a cycle": [0, 0, 0, 0, 0, 0, 0], "Co from the precursor alone, with no sink for its carbon": [0, 0, 0, 0, 0, 0, 0], "Co from the precursor alone, if its residues can form solids, and its carbon graphite, with no barrier": [0, 0.0071, 0.5, 5.6, 33, 21, 8.0], "C left in broken ligands by its first dose": [12, 12, 13, 12, 12, 11, 9.0], "at_400_°C_where_the_cycles_give_no_growth": {"left_on_each_nm2": {"Si*": 14, "C2*": 4.2, "C*": 1.1, "CHCC*": 0.19}, "most_limiting_step": "Co(acac)2* → Co(CH3C(O)CHC(CH2)O)(acac)* + H*, in the dose and purge of Co(acac)2. Its barrier on the bare face is 0.38 eV. Made ten times faster both ways, it raises the growth a few cycles later from 6.9e-08 to 6.9e-07, the most of 20 tried that pile up no residue. Over the last 20 of 200 more cycles the mean growth is 8.7e-08 with that haste, and 8.6e-09 without."}}, "optB88-vdW": {"outcomes": {"50 to 100 °C": "no growth of Co, with solid SiO2 favoured", "125 to 600 °C": "no growth of Co, with solid C favoured", "625 to 650 °C": "no growth of Co, with solid SiC favoured"}, "°C": [100, 150, 200, 250, 300, 350, 400], "Co in a cycle": [0, 0, 0, 0, 0, 0, 0], "Co from the precursor alone, with no sink for its carbon": [0, 0, 0, 0, 0, 0, 0], "Co from the precursor alone, if its residues can form solids, and its carbon graphite, with no barrier": [0.017, 0.68, 18, 220, 1300, 1200, 58], "C left in broken ligands by its first dose": [11, 11, 14, 14, 13, 13, 14], "at_400_°C_where_the_cycles_give_no_growth": {"left_on_each_nm2": {"Si*": 14, "C*": 14, "C2*": 0.058}, "most_limiting_step": "The face is still slowly filling with C, of which the doses remove less than they bring."}}, "RPBE": {"outcomes": {"50 to 650 °C": "no growth of Co, with solid CoSi favoured"}, "°C": [100, 150, 200, 250, 300, 350, 400], "Co in a cycle": [0, 0, 0, 0, 0, 0, 0], "Co from the precursor alone, with no sink for its carbon": [0, 0, 0, 0, 0, 0, 0], "Co from the precursor alone, if its residues can form solids, and its carbon graphite, with no barrier": [0, 0, 0, 0, 0, 0, 0], "C left in broken ligands by its first dose": [0, 0, 0, 0, 0, 0, 0], "at_400_°C_where_the_cycles_give_no_growth": {"left_on_each_nm2": {"Si*": 14}}}, "rev-vdW-DF2, if every adsorbate crowds every other": {"50 to 75 °C": "no growth of Co, with solid SiO2 favoured", "100 to 200 °C": "no growth of Co, with solid C favoured", "225 to 650 °C": "no growth of Co, with solid CoSi favoured"}}, "one_simulated_cycle": {"about": "Cycle 100 of rev-vdW-DF2's simulation at 400 °C, on each nm². Only the largest amounts are given.", "doses": [{"dose": "Co(acac)2", "gases_given_off_less_taken_up": {}, "left_after_its_purge": {"Si*": 14, "C*": 14}}, {"dose": "Si2H6", "gases_given_off_less_taken_up": {}, "left_after_its_purge": {"Si*": 14, "C*": 14}}]}, "simulated_window_up_to_400_°C": {"rev-vdW-DF2": "none", "r²SCAN+rVV10": "none", "optB88-vdW": "none", "RPBE": "none", "agreement": "No functional has one.", "rev-vdW-DF2, if every adsorbate crowds every other": "none"}}